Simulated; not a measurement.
{"formula": "FeCoGa", "space_group": "I4mm", "property": "surface energy and work function", "of": {"face": "(0 0 1)", "terminations": ["Fe, with Co at 1.30 Å beneath it as cut", "Ga, with Co at 1.48 Å beneath it as cut"]}, "method": {"name": "r²SCAN on a slab", "program": "dft", "known_error": "In our r²SCAN tests on four faces of Fe and Ni, work functions were 0.25 to 1.0 eV too low, and Fe's mean surface energy matched measurement; other magnets' are untested."}, "notes": ["The slab was started in the crystal's magnetic order, and no other was tried at the face.", "The surface stress is rough: in our test on one face of a metal, it went from 0.8 to 1.9 N/m with the mesh and the thickness.", "The moments are sizes, for each element's outermost atoms, however deep those lie. Each is within a sphere whose radius is about 0.4 of its atom's shortest bond, so a change in that bond at the face changes the value by that alone.", "The cut breaks 47.6 Fe–Ga (2.58 Å) and 11.9 Co–Ga (2.86 Å) bonds per nm², for the two new faces together.", "The slab's two sides differ, so its energy and stress are their means, and any pair of numbers is in the order of the terminations.", "The slab is bare and stoichiometric. A learned potential (PET-OMat) chose its cut and starting positions, from which r²SCAN relaxed it, with its middle held. A reconstruction may have been missed, and no other thickness was tried.", "The remaining notes are on the crystal's structure and ground state.", "r²SCAN puts the magnetic metals Cr, Fe and Co too low in energy beside many of their compounds, so one that has been made can seem unstable, most of all where that element is among its competing phases.", "r²SCAN can give a metal moments that are too large, or that the real one lacks, and can choose the wrong order."], "values": {"mean_surface_energy_J_per_m2": 1.8, "work_function_eV": [3.7, 3.83], "mean_tensile_surface_stress_averaged_over_directions_N_per_m": 1.3, "outer_atoms_move_out_from_slab_middle_A": [{"Fe": -0.06}, {"Ga": -0.07}], "moment_within_spheres_of_topmost_atoms_μB": [{"Fe": 3.21, "Co": 1.64}, {"Fe": 2.75, "Co": 1.77}], "their_moment_within_spheres_in_the_crystal_μB": [{"Fe": 2.84, "Co": 1.71}, {"Fe": 2.84, "Co": 1.71}]}, "structure": {"cell": {"a": 2.898, "c": 8.673}, "sites": [["Fe", "2a", 0, 0, 0], ["Co", "2a", 0, 0, 0.3504], ["Ga", "2a", 0, 0, 0.6798]], "relaxed_in": "r²SCAN", "starting_structure": "a calculated one from the Alexandria database", "slab": {"atoms": 12, "thickness_A": 17.3, "surface_cell": {"a": 2.9, "b": 2.9, "gamma": 90.0}}}, "ground_state": {"method": "r²SCAN", "program": "dft", "energy_above_hull_meV_per_atom": 93, "magnetic_order": "antiferromagnetic"}, "notes_on_the_results": {"notes": ["Another cut of this face gives 1.82 J/m², as the mean of its two sides."]}, "run_times": {"this_property": ["The learned potential PET-OMat, first guess at the structure, which DFT may not use (6 atoms): 9 s on 4 vCPUs (AMD EPYC).", "The learned potential PET-OMat, screening and relaxations of candidate slabs, 3 runs (at most 96 atoms): from 21 s (1 face) to 1.9 min (12 faces) on 16 vCPUs (AMD EPYC), summing to 2.9 min.", "r²SCAN relaxation in a fixed cell, 4 runs (spin-polarised, cell with vacuum): from 22 s (12 atoms, 169 k-points, 4 steps) to 80 s (24 atoms, 91 k-points, 5 steps) on 16 vCPUs, summing to 3.4 min.", "r²SCAN single point, 8 runs (spin-polarised): from 10 s (6 atoms, 2,888 k-points) to 3.1 min (24 atoms, 190 k-points, cell with vacuum) on 16 vCPUs, summing to 9.0 min.", "Together these used 4.1 vCPU-hours.", "These runs were for 4 cuts of its faces together."]}}